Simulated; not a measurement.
{"formula": "Y3Cu3Sb4", "space_group": "I-43d", "property": "point defect", "of": {"defect": "interstitial Sb"}, "method": {"name": "r²SCAN supercell at one k-point, searched from several starting structures in PBEsol, corrected for its size, and set against HSE06's band edges", "program": "VASP 6.6.1, with our DFT code for the band edges and the permittivity, and pydefect 0.10.1 for the correction"}, "notes": ["Charges from +3 to −3 were calculated, in a supercell of 60 atoms whose images lie 9.6 Å apart. There, at one mean-value k-point, away from Γ, VASP relaxed 22 defect structures with PBEsol, and then, with r²SCAN, the best at each charge that the defect held. A relaxation stops, often at its first step in the second functional, once it is predicted to gain under 4 meV more in the first or 8 meV in the second, and that gain is counted. One that runs out of steps may have up to 50 meV left. The size correction (after Kumagai and Oba) uses a static permittivity of 28, from our DFT code's perturbation theory with r²SCAN. That functional gives this crystal a direct gap of only 0.48 eV, so the permittivity is a rough one, from a coarse k-mesh that avoids the points of high symmetry."], "caution": "Some of these results are doubtful; see the notes after them.", "structure": {"cell": {"a": 9.569}, "sites": [["Y", "12a", 0.375, 0, 0.25], ["Cu", "12b", 0.875, 0, 0.25], ["Sb", "16c", 0.0782, 0.0782, 0.0782]], "relaxed_in": "r²SCAN", "starting_structure": "a calculated one from the Materials Project"}, "values": {"host_band_gap_eV": 0.63, "stable_charges": [1, 0], "transition_levels": [{"charges": "+1/0", "above_valence_band_eV": 0.62, "below_conduction_band_eV": 0.01, "kind": "shallow donor"}], "formation_energy_with_fermi_level_at_valence_band_top_eV": {"+3": 3.08, "+2": 2.92, "+1": 2.91, "0": 3.53}, "formation_energy_with_fermi_level_in_mid_gap_eV": 3.23, "growth_for_these_energies": {"favours_the_defect": "most", "chemical_potentials_from_elements_at_0_K_eV": {"Sb": 0.0}, "in_equilibrium_with": ["the phases into which the crystal would decompose, in its place", "elemental Cu", "solid YSb from the Materials Project", "solid YCuSb₂ from the Materials Project"]}}, "ground_state": {"method": "r²SCAN", "program": "our DFT code", "energy_above_hull_meV_per_atom": 8, "magnetic_order": "none"}, "notes_on_the_results": {"notes": ["Aligned by the mean electrostatic potential, HSE06's valence-band top lies 0.18 eV below r²SCAN's, and its conduction-band bottom 0.02 eV above r²SCAN's, whose gap is 0.44 eV with the supercell's settings. These values leave out spin–orbit coupling, which narrows the ground state's gap by 0.09 eV. Unless it is said below, a deep level stays put while those edges move, so its depth changes by that edge's shift.", "The level (+1/0) is shallow: no deeper state of its electron was found by a search that began in PBEsol, and a hydrogen-like model with a calculated band mass of 0.29 free-electron masses binds it by under 0.01 eV.", "At a charge of +1, it has 5 Sb at 2.92 to 3.50 Å, 3 Y at 2.96 to 2.99 Å and 6 Cu at 3.19 to 3.33 Å, and one Sb atom has moved 1.5 Å away from it.", "At a charge of +3 it or the atoms near it can rearrange, but the best such structure that was found misses being stable by 0.17 eV where it comes nearest: it has 4 Cu at 2.80 to 3.35 Å, 3 Y at 2.86 to 3.42 Å and 3 Sb at 2.93 to 3.04 Å, and one Sb atom has moved 1.4 Å away from it.", "These energies put the crystal 8 meV per atom above its competing phases of other formulas, which is within the functional's error, so it is taken as level with them, which narrows the chemical potentials' range or fixes them.", "With the Fermi level at the valence-band top, the formation energy is 4.78 eV at a charge of −1. By these runs that charge is never stable, and in a larger cell the defect may not keep it.", "At a charge of +2, where it isn't stable, the last carriers may be the band's own, which only so small a cell holds near the defect. Only its likeliest places were calculated, so a lower one may have been missed. Only the nearest neighbours are listed, so longer bonds may be left out.", "The remaining notes are on the crystal's structure and ground state.", "In r²SCAN, a gap as narrow as this crystal's is often half the real one, or less."], "on_the_method": {"known_error": "This sort of defect wasn't checked systematically, but donors' levels deeper than 0.1 eV were 0.4 eV from measured ones on average, and anion vacancies' 0.6 eV; formation energies were 0.5 eV off for Schottky and Frenkel pairs, nearly all in halides, and a like calculation of neutral oxygen vacancies was 0.8 eV off."}}, "run_times": {"this_property": ["Our DFT code, r²SCAN single point (20 atoms, 3×3×3 k-mesh): 8 s on 4 vCPUs (Intel Xeon 6975P-C).", "Our DFT code, HSE06 single point with band energies (20 atoms, 32 k-points, bands at 1 k-point): 2.5 min on 16 vCPUs (AMD EPYC).", "Our DFT code, r²SCAN single point with band energies (20 atoms, 4×4×4 k-mesh, bands at 4 k-points): 22 s on 4 vCPUs (AMD EPYC).", "Our DFT code, r²SCAN DFPT permittivity and Born charges with their ground state (20 atoms, 3×3×3 k-mesh): 4.9 min on 16 vCPUs (AMD EPYC).", "Our DFT code, r²SCAN DFPT Γ-point phonons with their ground state (20 atoms, 3×3×3 k-mesh): 21 min on 16 vCPUs (AMD EPYC).", "pydefect, finite-size charge corrections, 24 runs: 2 to 3 s each on 4 vCPUs, summing to 54 s.", "Its runs, timed or not, include those on the perfect crystal, and any on an element, but not those behind its hull of competing phases."]}}